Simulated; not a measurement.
{"formula": "WFe4Rh", "space_group": "F-43m", "property": "optical response and colour of a metal", "method": {"name": "r²SCAN", "program": "dft", "known_error": "In our tests on 21 metals, its reflectance near 633 nm missed the measured one by 4 percentage points in the median, but by 19 to 28 in copper, TiN and AuAl₂, and in an earlier test by 38 in VN."}, "notes": ["The spectrum is that of independent particles, without local fields or spin–orbit coupling. The free electrons' damping isn't calculated, but taken as 0.1 eV. The transitions between bands are smeared by 0.1 eV, and their lifetimes, which would smooth peaks and dips, are left out.", "A reflectance is a flat surface's at normal incidence, and the colour is that of its mirror reflection in daylight. They and ε are means over polarisations. The film is free-standing and has that mean ε, and the sunlight is AM1.5G. The sphere is far smaller than the wavelength, and a value for a range is a mean over photon energy.", "These are the figures of the magnetic order that is given, and can change much with that order. The plasma energy and colour can be far off if the moments are false.", "The lowest plasmon is taken as the first energy at which ε₁ rises through zero with an ε₂ under 2, or under 5 if that zero is sharp. The strongest peak of energy loss can lie far higher. Over 8 eV ε₁ often grazes zero, so the plasmon can be many eV wide, and another zero could have counted. Its energy hasn't been tested against measurement.", "The remaining notes are on the crystal's structure and ground state.", "r²SCAN puts the magnetic metals Cr, Fe and Co too low in energy beside many of their compounds, so one that has been made can seem unstable, most of all where that element is among its competing phases.", "The magnetic orders were compared without spin–orbit coupling, which is strong on W, and can change which is lowest.", "r²SCAN can give a metal moments that are too large, or that the real one lacks, and can choose the wrong order."], "values": {"unscreened_plasma_energy_of_free_electrons_eV": 3.19, "lowest_plasmon_eV": 9.9, "interband_onset_eV": null, "reflectance_percent": {"450 nm": 57, "550 nm": 64, "633 nm": 64, "650 nm": 63}, "permittivity_at_633_nm": {"ε1": -0.71, "ε2": 38}, "interband_ε2": {"0.5 eV": 115, "0.75 eV": 82, "1 eV": 52, "1.25 eV": 40, "1.5 eV": 36, "2 eV": 37, "3 eV": 21, "5 eV": 11}, "plasmonic_quality_−ε1/ε2_at_633_nm": 0.02, "colour_CIELAB": {"L*": 83, "a*": -1, "b*": 5, "C*": 5}, "sunlight_absorbed_by_an_opaque_piece_percent": 37, "daylight_through_a_10_nm_film_percent": 13, "absorption_of_a_small_sphere_in_water_um2_per_um3": {"400 to 700 nm": 10, "700 to 1350 nm": 3.4}, "mean_interband_ε2_from_800_to_2500_nm": 61}, "structure": {"cell": {"a": 6.691}, "sites": [["W", "4a", 0, 0, 0], ["Fe", "16e", 0.6256, 0.6256, 0.6256], ["Rh", "4c", 0.25, 0.25, 0.25]], "relaxed_in": "r²SCAN", "starting_structure": "a calculated one from the Alexandria database"}, "ground_state": {"method": "r²SCAN", "program": "dft", "energy_above_hull_meV_per_atom": 179, "magnetic_order": "ferrimagnetic"}, "notes_on_the_results": {"notes": ["The mean ε₁ first rises through zero at 0.26 eV, but with an ε₂ of 124 that is too damped to count as a plasmon. The lowest zero that is sharp, or has little loss, is the plasmon at 9.90 eV.", "Up to 8 eV, the mean ε₂ of the transitions between bands has a local peak of 116 at 0.5 eV. It is already over 1 at 0.3 eV, the lowest energy that is looked at, so no onset is given. A clear window, in which it stays under 1 just above the plasmon, is looked for only where the plasmon lies under 5 eV.", "The absorption of a small sphere of it in water has no strong, clear peak between 0.5 and 5 eV, but rises to 39 μm² per μm³ by 5 eV. The sphere's plasmon needs ε₁ near −3.5 and a small ε₂."]}, "run_times": {"this_property": ["r²SCAN single point with independent-particle optics (6 atoms, 11×11×11 k-mesh, 108 bands, k·p interpolation between the k-points, spin-polarised): 1.9 min on 4 vCPUs (AMD EPYC)."]}}